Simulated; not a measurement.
{"film": "amorphous Si₄O₅N₂", "guest": "Mo", "charge": "0", "method": "Plane-wave PAW DFT in our DFT code, at Γ, in fixed periodic cells with one added atom of the guest. Many starts were proposed by a learned potential, and r²SCAN found every structure here, with a cutoff of 330 eV, coarse grids and a held total spin. Energies are single points at those structures, with a free spin and the program's search for lower electronic states, in r²SCAN, r²SCAN+rVV10 and PBEsol at 570 eV, and in HSE06 and DD-PBE0 at 510 eV. (The cutoffs are smooth, and the program's warnings quote their upper ends, 10% higher.) Another method may prefer another site, spin or path than r²SCAN's. DD-PBE0 is PBE0 with 1/ε∞ of exact exchange, here 0.39. A full shell with a wide gap was tested for a magnetic state only in r²SCAN. There is no spin–orbit coupling, and no thermal or zero-point term. A cell's highest filled and lowest empty Kohn–Sham levels are given where they lie at the guest, shifted for its images, which can put them outside the gap.", "cells": "The film is modelled by 6 periodic cells, with no surface, which were chosen from 32 for a low energy, a wide gap and few dangling bonds. First learned NEP potentials quenched them from the melt at a median rate of about 4 K/ps and a chosen density, with springs against gas molecules, and the learned PET-MAD-S 1.6 annealed those. r²SCAN, in an earlier build of our DFT code, then aged each by keeping whichever of over 100 local disturbances lowered it, and r²SCAN+rVV10 relaxed it to zero stress. This record uses 2 of them.", "check_against_measurements": "This film and charge haven't been checked. In the method's main check, which it missed, singly charged ions' barriers in SiO₂ and As₂Se₃ were about a quarter too low. Six looser comparisons were from 56% too low to 31% too high, and four disputed or doubtful measurements were missed by factors of 2 to 9.", "known_errors": "Cells' barriers scatter by a median 21% of their mean. A missed chain leaves a barrier too high, and a missed site too low. Searched twice as hard from another seed, 11 barriers under 2.8 eV moved by a mean of 7% (37% at worst). Higher ones are usually too high: 11 moved by a mean of 12% (39% at worst), mostly downwards. The RPA, at r²SCAN's structures, differed from 113 full shells' barriers by a mean of 4%, and VASP's r²SCAN from 14 barriers by 1%. In cells four times as large, 9 barriers at charge +1 moved by a mean of 1.4%, and 3 other saddles weren't found again. Real films have rarer and deeper traps, and other defects, than a few small cells do.", "film_alone": {"atoms_in_a_cell": {"N": 20, "O": 50, "Si": 40}, "density_g_per_cm3": 2.5, "r²SCAN_permittivity_at_Γ_as_a_median_of_three_cells": {"static": 4.71, "optical": 2.55}, "gap_at_Γ_eV": {"r²SCAN": 4.7, "r²SCAN+rVV10": 4.6, "PBEsol": 4.09, "HSE06": 5.65, "DD-PBE0": 7.7}}, "definitions": "A cell's barrier is the highest top on the lowest chain of hops found that takes the guest from its lowest site to a site at least 10 Å away, and counts from the lowest site. The search, in r²SCAN, pulled the guest from the low sites in many directions, ran elastic bands between some of them, converged the saddles that mattered, and relaxed to both sides of each. The other methods were run only at the first site and r²SCAN's one or two highest tops, so they can miss their own highest. It's that atom's own barrier, with no field and no other defect. The charge is the whole cell's, and the barrier has no correction for its images. The film's strain energy is that of its atoms as they stand, with the guest taken away, over the untouched film. Its lasting change compares the last site with the first, each emptied and relaxed. Two of the film's atoms count as bonded up to 0.33 Å over their covalent radii's sum, unless both are Si, Ge, B or P and they share two or more N, O or C neighbours. A bond is listed as broken or made only if their distance also changes by over 0.5 Å, and a metal's contacts with metals, Si or Ge aren't listed.", "this_charge's_mean_energy_over_the_stablest_at_mid-gap_eV": {"r²SCAN": 0.0, "HSE06": 0.0}, "mean_barrier_eV": {"r²SCAN": 3.53, "r²SCAN+rVV10": 3.49, "PBEsol": 3.42, "HSE06": 3.59, "DD-PBE0": 3.7}, "methods_spread_percent_of_r²SCAN's": 8, "methods_agree_on_the_cells'_order": true, "rates": {"about": "log₁₀ of the rate a second of such a move, from each method's mean barrier, with an assumed prefactor of 10¹³ a second, no field, and the film and the charge unchanged. An error of 0.2 eV is 1.5 powers of ten at 400 °C.", "100 °C": {"r²SCAN": -34.7, "r²SCAN+rVV10": -34.1, "PBEsol": -33.2, "HSE06": -35.5, "DD-PBE0": -37.0, "r²SCAN's_slowest_and_fastest_cells": [-39.5, -29.9]}, "400 °C": {"r²SCAN": -13.4, "r²SCAN+rVV10": -13.1, "PBEsol": -12.6, "HSE06": -13.9, "DD-PBE0": -14.7, "r²SCAN's_slowest_and_fastest_cells": [-16.1, -10.8]}}, "by_cell": {"cell 1": {"search": "12 paths that a learned potential proposed, 388 pulls (50 of them drawing together atoms of the film that had lost a bond) and 11 bands met 106 sites and 30 converged saddles, in 12,581 force calls, of which the last 7,257 gained little or nothing.", "barrier_eV": {"r²SCAN": 3.18, "r²SCAN+rVV10": 3.11, "PBEsol": 3.1, "HSE06": 3.27, "DD-PBE0": 3.24}, "r²SCAN": {"lowest_site": {"film's_bonds_changed": {"broken": {"Si–N": 1}}, "neighbours_Å": "N 2.06, Si 2.45, N 2.50", "guest's_Bader_charge_e": 0.83, "cell's_moment_μB": 4.0, "guest's_Hirshfeld_moment_μB": 3.51, "highest_filled_level": {"over_the_film's_valence_edge_eV": 2.18, "share_on_the_guest": 0.65}, "lowest_empty_level": {"over_the_film's_valence_edge_eV": 4.46, "share_on_the_guest": 0.63}, "film's_strain_energy_eV": 3.59, "atoms_within_3.6_Å_of_the_guest_xyz": "N -0.84 0.41 1.84; Si -1.78 -1.68 0.21; N 0.07 -0.67 -2.41; Si -2.54 0.23 1.96; O -3.06 -0.71 0.71; O 2.74 -1.15 -1.51; Si -0.68 0.72 -3.24; Si 1.56 -1.67 -2.51; N -1.15 2.17 -2.35; N -2.03 -2.42 -1.34; Si -0.81 -2.23 -2.49; Si -0.81 -0.10 3.46"}, "highest_top": {"distance_from_the_lowest_site_Å": 11.3, "film's_bonds_changed_since_then": {"broken": {"Si–O": 1}, "made": {"Si–N": 1, "Si–O": 1}}, "neighbours_Å": "N 2.24, N 2.50, O 2.53, O 2.66, O 2.74, Si 2.83", "guest's_Bader_charge_e": 0.9, "cell's_moment_μB": 4.0, "guest's_Hirshfeld_moment_μB": 4.05, "highest_filled_level": {"over_the_film's_valence_edge_eV": 2.88, "share_on_the_guest": 0.67}, "film's_strain_energy_eV": 3.77, "atoms_within_3.6_Å_of_the_guest_xyz": "N 1.91 -1.03 0.53; N 0.41 2.40 -0.57; O -0.46 1.73 1.79; O -2.40 -1.14 0.15; O -2.06 1.76 -0.41; Si -0.93 2.57 0.46; O -0.22 -2.79 -0.34; Si -1.61 -2.14 -0.90; O -1.28 -1.30 -2.28; Si 1.42 -2.54 -0.27; Si 2.05 2.29 0.02; O 1.14 -0.13 -2.86; O 2.95 1.15 -0.72; O 2.01 2.07 1.58; Si 3.38 -0.27 -0.12; Si 0.82 1.64 2.89; Si 2.62 -0.74 2.19"}, "hops": [{"top_eV": 1.55, "neighbours_at_the_top_Å": "N 2.24, Si 2.58", "next_site_eV": 1.22, "neighbours_there_Å": "O 2.21, Si 2.55", "guest_moves_Å": 2.0, "film's_largest_move_Å": 2.4, "lesser_sites_passed": 3}, {"top_eV": 2.96, "neighbours_at_the_top_Å": "O 2.32, O 2.61", "next_site_eV": 1.15, "neighbours_there_Å": "N 2.20, O 2.48", "guest_moves_Å": 7.5, "film's_largest_move_Å": 0.6, "lesser_sites_passed": 3}, {"top_eV": 3.18, "neighbours_at_the_top_Å": "N 2.24, N 2.50, O 2.53, O 2.66, O 2.74, Si 2.83", "next_site_eV": 1.74, "neighbours_there_Å": "O 2.07, N 2.16, O 2.17, O 2.23", "guest_moves_Å": 5.2, "film's_largest_move_Å": 0.6, "lesser_sites_passed": 2}], "film's_bonds_changed_at_the_end": {"broken": {"Si–O": 1}, "made": {"Si–N": 1, "Si–O": 1}}, "lasting_change_in_the_film_eV": 1.66}}, "cell 2": {"search": "10 paths that a learned potential proposed, 604 pulls (103 of them drawing together atoms of the film that had lost a bond) and 22 bands met 143 sites and 49 converged saddles, in 19,387 force calls, of which the last 7,421 gained little or nothing.", "barrier_eV": {"r²SCAN": 3.89, "r²SCAN+rVV10": 3.86, "PBEsol": 3.74, "HSE06": 3.92, "DD-PBE0": 4.17}, "r²SCAN": {"lowest_site": {"film's_bonds_changed": {"broken": {"Si–N": 1}}, "neighbours_Å": "N 2.12, O 2.39, Si 2.48, O 2.62", "guest's_Bader_charge_e": 0.95, "cell's_moment_μB": 4.0, "guest's_Hirshfeld_moment_μB": 3.43, "highest_filled_level": {"over_the_film's_valence_edge_eV": 1.67, "share_on_the_guest": 0.68}, "lowest_empty_level": {"over_the_film's_valence_edge_eV": 4.01, "share_on_the_guest": 0.56}, "film's_strain_energy_eV": 3.0, "atoms_within_3.6_Å_of_the_guest_xyz": "N -1.77 0.80 -0.85; O 2.08 -0.53 1.05; Si 0.84 2.25 0.62; O -0.93 -2.39 0.55; O 1.91 -1.88 -1.02; Si -2.92 -0.44 -0.77; O 1.44 1.81 2.10; O -3.05 -0.94 0.80; Si 2.37 0.54 2.32; Si -1.83 2.06 -1.96; Si 3.02 -1.58 0.14; Si -0.24 -2.90 1.98; O 2.03 2.88 -0.29; N 0.19 -1.63 -3.16"}, "highest_top": {"distance_from_the_lowest_site_Å": 5.0, "film's_bonds_changed_since_then": {"broken": {"Si–N": 1}, "made": {"Si–N": 1}}, "neighbours_Å": "N 2.30, O 2.50, O 2.57, N 2.62, O 2.71", "guest's_Bader_charge_e": 1.22, "cell's_moment_μB": 4.0, "guest's_Hirshfeld_moment_μB": 3.81, "highest_filled_level": {"over_the_film's_valence_edge_eV": 1.57, "share_on_the_guest": 0.23}, "lowest_empty_level": {"over_the_film's_valence_edge_eV": 2.05, "share_on_the_guest": 0.52}, "film's_strain_energy_eV": 4.68, "atoms_within_3.6_Å_of_the_guest_xyz": "N 1.31 1.13 -1.51; O 0.83 1.93 1.35; O -1.73 -1.16 1.52; N -0.59 2.45 -0.73; O 1.89 -1.87 0.51; Si -0.20 1.81 -2.27; Si 1.18 2.67 -0.18; O -1.31 0.72 -2.73; O 3.02 0.48 0.95; O -0.28 -3.13 0.84; Si -0.84 -2.40 2.18; Si 3.27 -1.01 0.25; Si 2.75 0.37 -2.27; Si -0.11 2.61 2.47"}, "hops": [{"top_eV": 2.32, "neighbours_at_the_top_Å": "N 1.98, O 2.30, Si 2.52, Si 2.53, O 2.77", "next_site_eV": 0.17, "neighbours_there_Å": "N 2.11, O 2.28, Si 2.45, O 2.60", "guest_moves_Å": 0.6, "film's_largest_move_Å": 1.6}, {"top_eV": 0.99, "neighbours_at_the_top_Å": "N 2.09, Si 2.42, O 2.55, O 2.70", "next_site_eV": 0.76, "neighbours_there_Å": "N 2.08, O 2.30, O 2.30, Si 2.44", "guest_moves_Å": 2.2, "film's_largest_move_Å": 0.3}, {"top_eV": 3.84, "neighbours_at_the_top_Å": "O 2.01, N 2.02, N 2.41, N 2.45, Si 2.50, N 2.75", "next_site_eV": 1.74, "neighbours_there_Å": "O 1.92, N 2.08, N 2.09, O 2.19, Si 2.42", "guest_moves_Å": 2.6, "film's_largest_move_Å": 2.7, "lesser_sites_passed": 4}, {"top_eV": 2.84, "neighbours_at_the_top_Å": "N 2.07, O 2.08, N 2.11, O 2.16, Si 2.34", "next_site_eV": 1.94, "neighbours_there_Å": "N 2.06, N 2.08, O 2.18, O 2.24, Si 2.36", "guest_moves_Å": 0.5, "film's_largest_move_Å": 2.1}, {"top_eV": 3.89, "neighbours_at_the_top_Å": "N 2.30, O 2.50, O 2.57, N 2.62, O 2.71", "next_site_eV": 3.0, "neighbours_there_Å": "O 2.30, O 2.31", "guest_moves_Å": 3.5, "film's_largest_move_Å": 1.4, "lesser_sites_passed": 3}, {"top_eV": 3.57, "neighbours_at_the_top_Å": "O 2.23, O 2.54, N 2.76", "next_site_eV": 2.94, "neighbours_there_Å": "O 2.21, N 2.22, O 2.71", "guest_moves_Å": 4.8, "film's_largest_move_Å": 0.1, "lesser_sites_passed": 2}], "film's_bonds_changed_at_the_end": {"broken": {"Si–N": 1}, "made": {"Si–N": 1}}, "lasting_change_in_the_film_eV": 0.0}}}, "doubts": ["Some of these results are doubtful; see the notes after them."], "notes_on_the_results": {"doubts": ["In cell 1 the guest leaves the film damaged, so a lower way probably exists, which may be a collective one."]}, "run_times": ["further relaxations at one charge, in r²SCAN at the searches' cutoff, in our DFT code, 2 runs (111 atoms): 1,271 to 1,756 s each on 16 vCPUs (Intel Xeon).", "a stretch of the search for hops, in r²SCAN at the searches' cutoff, in our DFT code, 2 runs (111 atoms): 8,175 to 8,630 s each on 16 vCPUs (Intel Xeon).", "a stretch of the search for hops, in r²SCAN at the searches' cutoff, in our DFT code, 5 runs (111 atoms): 70 to 1,594 s each on one H100.", "searches for saddles and their ends with a learned potential, and not DFT, 4 runs (111 atoms): 287 to 681 s each on one shared H100.", "saddles from proposed paths, in r²SCAN at the searches' cutoff, in our DFT code, 2 runs (111 atoms): 349 to 613 s each on one H100.", "bands that could complete a lower chain, in r²SCAN at the searches' cutoff, in our DFT code, 3 runs (111 atoms): 47 to 202 s each on one H100.", "single points in r²SCAN, with the search for lower states, in our DFT code, 6 runs (110 to 111 atoms): 83 to 1,551 s each on 8 vCPUs (AMD EPYC 9755, Intel Xeon, Intel Xeon 6975P-C).", "single points in r²SCAN, then r²SCAN+rVV10, then PBEsol, with the search for lower states, in our DFT code, 5 runs (111 atoms): 204 to 615 s each on 8 vCPUs (AMD EPYC 9755, Intel Xeon).", "single points in HSE06, then DD-PBE0, with the search for lower states, in our DFT code, 5 runs (111 atoms): 28 to 54 s each on one H100.", "relaxations of the film with the guest taken out, in r²SCAN at the searches' cutoff, in our DFT code, 2 runs (110 atoms): 174 to 355 s each on 4 vCPUs (AMD EPYC 9755)."]}